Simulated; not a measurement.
{"formula": "BaCuAs2O7", "space_group": "P2_1/c", "property": "relaxed structure and formation energy", "method": {"name": "r²SCAN", "program": "dft", "known_error": "On oxides and halides in our tests, it missed measured formation enthalpies by 0.07 eV per atom and volumes by 1% on average. Its competing phases and elements may have used any of our builds. Put on one zero, their energies agreed within 0.13 meV per atom in nine of ten, but about one magnetic run in fifty ended in another state."}, "notes": ["A learned potential took the relaxation's first steps, and DFT finished it. No distortion of lower symmetry was looked for, except any that an order of spins or orbitals brings, so the crystal may be unstable against one.", "The hull is built from a list of measured and predicted phases of these elements, in the same method. Most of those were relaxed by a learned potential and then loosely by DFT, which in a few left the potential's cell as it was.", "In our tests the cohesive energies of 22 transition metals missed by 0.4 eV per atom on average, and a compound carries its elements' errors in proportion.", "A label such as As1 counts that element's sites, in the structure's order.", "The formation energy is relative to bcc Ba, fcc Cu, black As (not its usual form) and O₂ molecules.", "Our list of phases has no other structure of this formula, so none was compared.", "r²SCAN can choose the wrong magnetic order, or give one to a crystal that really has none."], "caution": "Some of these results are doubtful; see the notes after them.", "values": {"formation_energy_eV_per_atom": -1.728, "energy_above_hull_meV_per_atom": 0, "cohesive_energy_eV_per_atom": 4.6, "band_gap_eV": 1.94, "gap_is_direct": true, "least_direct_gap_eV": 1.94, "density_g_per_cm3": 4.79, "volume_Å3_per_atom": 14.58, "magnetic_order": "antiferromagnetic", "kind_of_order_is_decided_in_this_method": true, "net_moment_μB_per_formula_unit": 0.0, "dimensions_of_bonding": 3, "is_polar": false, "nearest_neighbours_Å": {"As–O": 1.65, "Cu–O": 1.92, "Ba–O": 2.64}, "neighbours": {"Ba": "9 O at 2.64 to 2.97 Å", "Cu": "5 O (4 at 1.92 to 2.01 and 1 at 2.49 Å)", "As1 and As2": "4 O at 1.65 to 1.77 Å [AsO₄ tetrahedron, angles 104 to 118°]", "O1": "1 As at 1.65 Å, 1 Cu at 2.49 Å (As–O–Cu 122°) and 2 Ba at 2.89 and 2.97 Å", "O2": "1 As at 1.65 Å and 2 Ba at 2.64 and 2.70 Å", "O3, O6 and O7": "1 As at 1.67 to 1.70 Å, 1 Cu at 1.92 to 1.96 Å (As–O–Cu 115 to 138°) and 1 Ba at 2.78 to 2.85 Å", "O4": "2 As at 1.75 and 1.77 Å (125° apart)", "O5": "1 As at 1.70 Å, 1 Cu at 2.01 Å (As–O–Cu 111°) and 2 Ba at 2.84 and 2.95 Å"}, "shortest_distances_of_other_pairs_Å": {"Ba–Cu": 3.7}, "lowest_mixture_of_other_formulas": [{"formula": "BaCu2(AsO4)2", "space_group": "P2_1/c", "share_of_atoms": 0.591, "formation_energy_eV_per_atom": -1.57, "structure_is_from": "the Materials Project"}, {"formula": "BaAs2O6", "space_group": "P6_3/mcm", "share_of_atoms": 0.409, "formation_energy_eV_per_atom": -1.915, "structure_is_by_analogy": true}], "energy_above_that_mixture_meV_per_atom": -17}, "structure": {"cell": {"a": 5.821, "b": 8.441, "c": 14.154, "beta": 112.73}, "sites": [["Ba", "4e", -0.0012, 0.1509, 0.2132], ["Cu", "4e", 0.3388, 0.6402, 0.6208], ["As", "4e", 0.336, 0.1821, 0.0064], ["As", "4e", 0.4036, 0.0336, 0.6557], ["O", "4e", 0.1012, 0.1587, 0.8948], ["O", "4e", 0.1609, 0.0585, 0.6874], ["O", "4e", 0.3041, 0.0909, 0.1074], ["O", "4e", 0.3308, 0.1136, 0.5336], ["O", "4e", 0.3365, 0.6249, 0.7621], ["O", "4e", 0.3713, 0.649, 0.488], ["O", "4e", 0.4911, 0.6538, 0.1498]], "relaxed_in": "r²SCAN", "before_relaxation": {"source": "a calculated one from the Materials Project", "space_group": "P2_1/c", "cell": {"a": 6.012, "b": 8.525, "c": 14.333, "beta": 112.74}, "sites": [["Ba", "4e", 0.002, 0.151, 0.2128], ["Cu", "4e", 0.347, 0.6412, 0.6211], ["As", "4e", 0.3354, 0.1806, 0.0055], ["As", "4e", 0.4054, 0.0342, 0.6571], ["O", "4e", 0.1071, 0.1582, 0.8922], ["O", "4e", 0.1667, 0.0565, 0.69], ["O", "4e", 0.2999, 0.0881, 0.1064], ["O", "4e", 0.3271, 0.1134, 0.5332], ["O", "4e", 0.3366, 0.6273, 0.7611], ["O", "4e", 0.3727, 0.6494, 0.487], ["O", "4e", 0.4985, 0.6537, 0.1512]]}}, "notes_on_the_results": {"notes": ["Through its 9 O, Ba shares faces with 2 Ba and 1 Cu, edges with 1 Cu and 1 As, and corners with 2 Cu and 7 As. Through its 5 O, Cu shares a face with 1 Ba, an edge with 1 Ba, and corners with 2 Ba and 5 As. Through its 4 O, As1 shares corners with 4 Ba, 3 Cu and 1 As (As–O–As 125°). Through its 4 O, As2 shares an edge with 1 Ba, and corners with 3 Ba, 2 Cu and 1 As (As–O–As 125°).", "The relaxed crystal is itself among the listed phases, one from the Materials Project, and the Materials Project or the COD lists a sample in its space group.", "The band gap is direct, at the zone-boundary point k = (0.5, 0.5, 0). The conduction bands are as low at the zone-boundary point k = (0.5, 0, 0), to within 0.01 eV. Here k is in the reciprocal axes of the conventional cell.", "Without a U, the gap in r²SCAN of a compound with moments on an open d shell can be several times too narrow."]}, "run_times": {"relaxation_and_ground_state": ["The learned potential PET-MAD, first guess at the structure, which DFT may not use (44 atoms): 16 s on 4 vCPUs (Intel Xeon).", "r²SCAN single point, 19 runs (spin-polarised): from 16 s (44 atoms, 16 k-points, light settings) to 1.9 min (44 atoms, 60 k-points) on 16 vCPUs, summing to 11 min.", "r²SCAN single point (44 atoms, 16 k-points, light settings): 29 s on 4 vCPUs (AMD EPYC).", "r²SCAN relaxation (44 atoms, 16 k-points, spin-polarised, 7 steps): 42 s on 16 vCPUs (AMD EPYC).", "r²SCAN single point with band energies, 3 runs (44 atoms, 60 k-points, spin-polarised): from 2.1 min (bands at 42 k-points) to 3.2 min (bands at 91 k-points) on 16 vCPUs (AMD EPYC), summing to 7.7 min.", "Together these used 5.3 vCPU-hours."]}}